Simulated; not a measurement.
{"formula": "NiTi4(PO4)6", "space_group": "R-3", "property": "phonon spectrum", "method": {"name": "harmonic phonons by finite displacements in r²SCAN+U", "program": "The DFT code for the forces and phonopy 4.13 for the interpolation, with our own scripts for the force constants and sums", "known_error": "In our tests of r²SCAN on magnetic insulators, mostly with a U, the highest optical frequency at Γ, without any longitudinal shift, was typically 1% from the measured one and at worst 35% (17 crystals), and the entropy, which lacks the spins' part, up to 22% too low (4)."}, "notes": ["The force constants are from frozen waves at 4 distinct wavevectors, on a superlattice that is at least 16 Å across.", "The LO–TO splitting is from Born charges and ε∞ found by perturbation theory with PBEsol+U, on the crystal as relaxed in PBEsol+U, with a U of 6.2 eV on Ni, so the longitudinal modes and the highest frequency are less sure than the rest.", "The optical frequencies at Γ are without the shift of the longitudinal modes.", "The sums over the modes are given whether or not the crystal survives to each temperature, and leave out anharmonicity, thermal expansion and the spins' part.", "An instability between the calculated wavevectors could be missed, as could a weak one to a uniform strain.", "The Debye temperature is that of a Debye spectrum with the same mean frequency, and can lie far from the usual one, which rests on the sound waves.", "The dispersion's lines are in the reciprocal axes of the conventional cell, and run from Γ up to the wave that doubles the primitive cell. A point with * is interpolated, which is least sure for the lowest branches, and can make a real mode imaginary. At ζ = 0 the longitudinal modes have their shift for that direction. Only the lowest and the highest modes are listed, and … stands for the rest.", "Wavevectors q are in the reciprocal axes of the conventional cell.", "The remaining notes are on the crystal's structure and ground state.", "In our tests on oxides of divalent Mn or Ni, the gap in r²SCAN with a U was mostly too narrow, by up to 1.8 eV.", "r²SCAN+U can choose the wrong magnetic order, or give one to a crystal that really has none."], "caution": "The crystal's structure or ground state is in some doubt; see the notes after the results.", "values": {"has_imaginary_modes": false, "highest_frequency_cm-1": 1293, "optical_frequencies_at_gamma_cm-1": [92, 95, 95, 102, 102, 144, 148, 148, 149, 149, 151, 160, 184, 184, 188, 192, 192, 199, 210, 216, 216, 216, 226, 226, 259, 259, 262, 263, 263, 265, 275, 275, 287, 287, 291, 293, 316, 326, 326, 349, 355, 355, 362, 362, 369, 369, 370, 370, 377, 377, 435, 435, 438, 442, 442, 445, 450, 455, 455, 478, 535, 535, 537, 537, 556, 557, 576, 588, 588, 596, 596, 601, 630, 651, 651, 668, 668, 690, 939, 939, 940, 940, 966, 966, 967, 967, 993, 1004, 1046, 1046, 1052, 1052, 1067, 1074, 1080, 1096, 1096, 1097, 1097, 1147, 1219, 1268], "highest_longitudinal_frequency_at_gamma_cm-1": 1289, "frequencies_at_zone_boundary_cm-1": {"q = (1/2, 0, 1/2)": [59, 69, 89, 91, 95, 110, 117, 119, 119, 128, 129, 146, 149, 149, 167, 178, 183, 186, 192, 206, 207, 210, 216, 218, 222, 225, 229, 242, 243, 248, 257, 271, 272, 284, 285, 291, 294, 300, 302, 305, 320, 335, 342, 348, 351, 359, 361, 366, 371, 372, 380, 402, 406, 431, 435, 442, 442, 448, 450, 455, 459, 466, 468, 540, 541, 548, 549, 559, 561, 582, 583, 592, 596, 601, 601, 647, 647, 656, 662, 671, 678, 938, 938, 954, 954, 956, 968, 979, 983, 1000, 1002, 1047, 1049, 1060, 1061, 1068, 1073, 1086, 1087, 1101, 1102, 1148, 1194, 1254, 1254], "q = (0, 1/2, 1)": [80, 81, 89, 94, 99, 104, 113, 119, 121, 123, 130, 132, 144, 146, 155, 163, 165, 172, 179, 194, 204, 210, 214, 224, 225, 235, 238, 251, 255, 258, 267, 275, 275, 283, 283, 292, 300, 302, 306, 310, 322, 337, 339, 346, 350, 357, 364, 365, 368, 371, 384, 390, 402, 415, 426, 437, 439, 444, 450, 451, 453, 473, 480, 532, 540, 546, 553, 555, 560, 584, 588, 588, 596, 596, 605, 643, 652, 658, 661, 676, 677, 936, 939, 953, 953, 959, 960, 979, 983, 999, 1002, 1046, 1050, 1055, 1057, 1070, 1077, 1091, 1092, 1096, 1096, 1138, 1191, 1237, 1276], "q = (0, 0, 3/2)": [83, 83, 85, 85, 100, 102, 115, 115, 119, 119, 127, 148, 153, 153, 175, 175, 178, 186, 193, 197, 197, 217, 228, 230, 230, 238, 244, 244, 245, 245, 259, 262, 262, 275, 275, 280, 280, 302, 303, 311, 329, 329, 334, 342, 342, 360, 360, 365, 365, 395, 395, 401, 401, 409, 428, 442, 443, 446, 446, 447, 447, 465, 501, 542, 542, 549, 549, 559, 566, 585, 592, 597, 597, 602, 602, 649, 649, 660, 660, 674, 678, 936, 936, 941, 941, 961, 961, 972, 972, 986, 1047, 1048, 1048, 1051, 1051, 1070, 1070, 1094, 1094, 1099, 1099, 1141, 1186, 1213, 1293]}, "dispersion_cm-1": {"(ζ, 0, 0)": {"ζ = 0": [0, 0, 0, 92, 95, 95, 102, 102, 144, 148, 149, 149, 149, 151, 160, 184, 184, 188, 192, 194, "…", 1097, 1147, 1212, 1219, 1268], "ζ = 3/4*": [75, 83, 87, 89, 94, 101, 112, 116, 121, 127, 137, 142, 148, 151, 166, "…", 1100, 1140, 1193, 1222, 1284], "ζ = 3/2": [80, 81, 89, 94, 99, 104, 113, 119, 121, 123, 129, 132, 144, 146, 155, "…", 1096, 1138, 1191, 1237, 1276]}, "(ζ, ζ, 0)": {"ζ = 0": [0, 0, 0, 92, 95, 95, 102, 102, 144, 148, 149, 149, 149, 151, 160, 184, 184, 188, 192, 194, "…", 1097, 1147, 1212, 1219, 1268], "ζ = 1/3*": [68, 75, 78, 80, 94, 104, 106, 112, 125, 130, 138, 144, 151, 153, 156, "…", 1102, 1147, 1192, 1246, 1266], "ζ = 1/2": [80, 81, 89, 94, 99, 104, 113, 119, 121, 123, 130, 132, 144, 146, 155, "…", 1096, 1138, 1191, 1237, 1276]}, "(0, 0, ζ)": {"ζ = 0": [0, 0, 0, 92, 95, 95, 102, 102, 144, 148, 148, 149, 149, 151, 161, 184, 184, 188, 192, 192, 199, 210, 216, 216, "…", 1097, 1097, 1101, 1191, 1219, 1289], "ζ = 3/4*": [48, 48, 77, 93, 93, 96, 109, 109, 131, 134, 134, 152, 157, 157, 159, 174, 174, 191, 195, 195, 200, 208, "…", 1099, 1099, 1118, 1198, 1211, 1291], "ζ = 3/2": [83, 83, 85, 85, 100, 102, 115, 115, 119, 119, 127, 147, 153, 153, 175, 175, 178, 186, 193, 197, 197, 217, "…", 1099, 1099, 1141, 1186, 1213, 1293]}}, "density_of_states": {"bin_width_cm-1": 100, "percent_of_modes": [5, 14, 17, 14, 11, 10, 7, 0, 0, 9, 10, 2, 2]}, "mean_frequency_cm-1": 505, "mean_frequency_by_element_cm-1": {"Ni": 179, "Ti": 336, "P": 644, "O": 512}, "debye_temperature_of_the_mean_frequency_K": 969, "widest_gap_cm-1": 246, "branch_groups": [{"branches": 63, "range_cm-1": [0, 501], "kinetic_energy_percent": {"O": 70, "Ti": 16}}, {"branches": 6, "range_cm-1": [530, 566], "kinetic_energy_percent": {"O": 61, "P": 34}}, {"branches": 6, "range_cm-1": [576, 606], "kinetic_energy_percent": {"O": 54, "P": 32, "Ti": 15}}, {"branches": 6, "range_cm-1": [630, 690], "kinetic_energy_percent": {"O": 63, "P": 28}}, {"branches": 21, "range_cm-1": [936, 1150], "kinetic_energy_percent": {"O": 72, "P": 27}}, {"branches": 3, "range_cm-1": [1186, 1293], "kinetic_energy_percent": {"O": 67, "P": 32}}], "zero_point_energy_meV_per_atom": 93.9, "vibrational_free_energy_meV_per_atom": {"50 K": 94, "100 K": 93, "200 K": 86, "298 K": 73, "600 K": 4, "1000 K": -140}, "vibrational_entropy_J_per_K_mol_atoms": {"50 K": 0.8, "100 K": 3.4, "200 K": 9.6, "298 K": 15.2, "600 K": 28.4, "1000 K": 39.9}, "isochoric_heat_capacity_J_per_K_mol_atoms": {"50 K": 2.0, "100 K": 5.9, "200 K": 12.1, "298 K": 16.0, "600 K": 21.4, "1000 K": 23.5}, "isochoric_specific_heat_at_298_K_J_per_g_K": 0.682, "mean_on_site_force_constant_N_per_m": {"Ni": 133, "Ti": 408, "P": 984, "O": 356}, "rms_displacement_along_one_axis_at_298_K_Å": {"Ni": 0.08, "Ti": 0.066, "P": 0.067, "O": 0.097}, "rms_displacement_along_one_axis_at_0_K_Å": {"Ni": 0.043, "Ti": 0.038, "P": 0.039, "O": 0.059}, "rms_displacement_by_axis_at_298_K_Å": {"Ni": {"c": 0.068, "perpendicular to c": 0.085}, "Ti": {"c": 0.066, "perpendicular to c": 0.066}, "P": {"c": 0.073, "perpendicular to c": 0.063}, "O": {"c": 0.097, "perpendicular to c": 0.097}}}, "structure": {"cell": {"a": 8.578, "c": 20.483}, "sites": [["Ni", "3a", 0, 0, 0], ["Ti", "6c", 0, 0, 0.1456], ["Ti", "6c", 0, 0, 0.3692], ["P", "18f", 0.0084, 0.2927, 0.7458], ["O", "18f", 0.0072, 0.1901, 0.6859], ["O", "18f", 0.0136, 0.1931, 0.8079], ["O", "18f", 0.0298, 0.8454, 0.9246], ["O", "18f", 0.0189, 0.1958, 0.4196]], "relaxed_in": "r²SCAN+U (U = 2.4 eV on Ni and 1.4 eV on Ti)", "starting_structure": "a calculated one from the Open Quantum Materials Database"}, "ground_state": {"method": "r²SCAN+U", "program": "dft", "energy_above_hull_meV_per_atom": 2, "magnetic_order": "ferromagnetic", "kind_of_order_is_decided_in_this_method": false}, "notes_on_the_results": {"notes": ["The zone's boundary is listed only where a wave doubles the cell. The softest mode there has 58% of its kinetic energy on O, 18% on P and 16% on Ti. O moves furthest.", "The forces are those of its calculated ferromagnetic order at 0 K.", "The remaining notes are on the crystal's structure and ground state.", "The magnetic order is undecided, since the lowest states are too close to rank with confidence. The spins lie 8.4 Å or more apart and hardly couple, so they would be paramagnetic at all but the lowest temperatures."]}, "run_times": {"this_property": ["r²SCAN+U single point, 164 runs (spin-polarised): from 31 s (35 atoms, 4×4×4 k-mesh) to 2.7 min (70 atoms, 32 k-points) on 16 vCPUs, summing to 4.7 h.", "PBEsol+U single point (35 atoms, 3×3×3 k-mesh, spin-polarised): 17 s on 4 vCPUs (AMD EPYC).", "PBEsol+U single point (35 atoms, 98 k-points, spin-polarised): 12 s on 16 vCPUs (AMD EPYC).", "PBEsol+U relaxation (35 atoms, 3×3×3 k-mesh, spin-polarised, 6 steps): 15 s on 16 vCPUs (AMD EPYC).", "PBEsol+U single point with band energies, 2 runs (35 atoms, 98 k-points, spin-polarised): 14 s (bands at 3 k-points) and 28 s (bands at 43 k-points) on 16 vCPUs (AMD EPYC).", "PBEsol+U DFPT permittivity and Born charges with their ground state (35 atoms, 50 k-points, further k-points of its own for the field's response, spin-polarised): 2.5 min on 16 vCPUs (AMD EPYC).", "phonopy, phonon spectrum and thermal properties from given force constants (35 atoms): 12 s on 4 vCPUs (Intel Xeon).", "phonopy, phonon density of states from given force constants (35 atoms): 6 s on 4 vCPUs (Intel Xeon).", "phonopy, phonon dispersion from given force constants (35 atoms): 3 s on 4 vCPUs (Intel Xeon).", "Together these used 76 vCPU-hours."]}}